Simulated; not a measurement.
{"formula": "Li2CrOsO6", "space_group": "P2_1/c", "property": "a calculation that gave no result", "of": {"calculation": "magnetocrystalline anisotropy", "settings": {"functional": "r2SCAN", "self-consistent": false}}, "method": {"name": "magnetocrystalline anisotropy, for the crystal as relaxed in r²SCAN", "program": "dft"}, "notes": ["The remaining notes are on the crystal's structure and ground state.", "Without a U, r²SCAN can turn an insulating oxide or halide with moments into a metal.", "The magnetic orders were compared without spin–orbit coupling, which is strong on Os, and can change which is lowest.", "r²SCAN can give a metal moments that are too large, or that the real one lacks, and can choose the wrong order."], "structure": {"cell": {"a": 4.993, "b": 5.134, "c": 8.794, "beta": 124.42}, "sites": [["Li", "4e", 0.247, 0.0375, 0.7495], ["Cr", "2a", 0, 0, 0], ["Os", "2d", 0.5, 0, 0.5], ["O", "4e", 0.142, 0.0416, 0.2525], ["O", "4e", 0.2385, 0.6795, 0.0572], ["O", "4e", 0.3857, 0.1847, 0.06]], "relaxed_in": "r²SCAN", "starting_structure": "a calculated one from the Alexandria database"}, "ground_state": {"method": "r²SCAN", "program": "dft", "energy_above_hull_meV_per_atom": 66, "magnetic_order": "antiferromagnetic"}, "notes_on_the_results": {"notes": ["The anisotropy is not settled, since the spins' response to spin–orbit coupling comes out unstable. An unstable response may be the method's fault, or the calculated collinear order may be no minimum.", "The remaining notes are on the crystal's structure and ground state.", "Against the structure on which the magnetic orders were first compared, the lowest one's relaxation shifts atoms by up to 0.05 Å.", "Spin–orbit coupling takes the ground state's density of states at the Fermi level from 0.17 to 0.22 per eV per atom."]}, "run_times": {"this_calculation": ["r²SCAN single point with force-theorem magnetic anisotropy, stopped by an error, 3 runs (20 atoms, 216 k-points, spin-polarised): 50 s to 1.8 min each on 16 vCPUs (AMD EPYC), summing to 3.7 min."]}}